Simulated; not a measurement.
{"fragment": "Al(N(CH3)2)3", "formula": "AlC6H18N3", "covered_by": "Me-amd*, 3 in the cell, or 1.9 a nm²", "abbreviations": {"Me-amd": "N,N'-dimethylacetamidinate, C4H9N2"}, "face": "RuAl(100)", "about": "Part of a network of reactions for the thermal atomic layer deposition of RuAl on itself. The slab was cut from the crystal at rev-vdW-DF2's lattice (a = 2.993 Å), and is 8.8 Å thick, with its lowest 57% of atoms held and Al outermost. In rev-vdW-DF2 it had the lowest surface energy of 8 endings of 5 low-index faces that aren't polar, each in its smallest cell, at chemical potentials midway between those of the film's equilibria with its two neighbouring solids. In rev-vdW-DF2's tests of this slab with Cl, CO and an adatom, a finer k-mesh than the energies' moved an energy of adsorption by up to 0.02 eV (0.9%), a wider cell (where the site was the same) by 0.02 eV (0.9%), and more held layers by 0.02 eV (1.2%), where the percentages are of those energies' mean size.", "method": "Plane-wave PAW DFT in our DFT code. rev-vdW-DF2 made the structures and vibrations, from starts that learned potentials proposed, and r²SCAN+rVV10, optB88-vdW and RPBE are single points on those structures. optB88-vdW is close kin to rev-vdW-DF2, so their agreement shows little. RPBE has no dispersion, so it binds large fragments too weakly, to the slab and to each other. A star marks what is adsorbed. Energies are electronic, with no zero-point energy unless they say so. PET-MAD ran with D3 dispersion. The slab is Al72Ru54, with its lowest 72 atoms held, in a cell of 1.61 nm² by 30 Å, with a dipole correction. Its k-mesh is 2×2 shifted for structures and 3×3 for energies, which are extrapolated from a Gaussian smearing of 0.2 eV. Each energy had a search for lower electronic states. rev-vdW-DF2's also tested for a magnet, and the other methods have spin only where it found one. In a bond or a structure the slab's atoms are marked (s) and the layer's (l), and z is from the slab's highest atom under the layer alone. Atoms count as bonded within 1.22 times the sum of their covalent radii plus 0.1 Å, and hollows of different stacking aren't told apart. Wavenumbers are with the slab held still, so by the reduced mass the stretch of a bond to one of its atoms is too low, by up to about half where that atom is much the lighter. The layer is held still too, so the stretch of a heavy atom's bond to one of its light atoms can be several times too low. The layer's copies are spectators, and whatever the equation names is added to them. Every structure has that same count, which stay whole on the slab but are arranged anew, and its energy is taken against the layer alone, as its own search arranged it, which needn't be the lowest way. What is added can squeeze the spectators into the rest of a small cell, which can cost more than on a wide face at this coverage. Only a metal atom that is added, bare or in a complex, may bond to spectators, and not if one of its ligands is their like. Any other bond to one counts as another species, and so as another step. Whether such a layer would form, or last at a process's temperature, isn't tested here.", "the_layer_alone_in_rev-vdW-DF2": {"copies_by_their_bonds": {"N to 1 Al (×2)": 3}}, "known_errors": ["Against 9 binding energies of H, O and small molecules on Ru, Rh and Ir, derived from measurements, the mean absolute error was 0.33 eV (29% of the mean size) in rev-vdW-DF2, 0.49 (43%) in r²SCAN+rVV10, 0.33 (29%) in optB88-vdW and 0.29 (25%) in RPBE. In rev-vdW-DF2, all of them were too strong. RPBE's error is mostly that of NH₃ and two alkanes, which it binds too weakly or not at all. In rev-vdW-DF2, 7 differences between them of over 0.2 eV (0.61 on average) were 25% off, and 100% had the right sign. So rev-vdW-DF2 missed our pass mark (0.2 eV and 25%, with differences under 50% off and 85% right in sign). Trends between faces are barely tested. No measured case had a halogen, a precursor or a large ligand, or was on Mo or a compound.", "In all 26 whole reactions that were checked against tabulated enthalpies (of metal halides, carbonyls and RuO₄), all four methods put the way from the gaseous precursor to the film too far uphill, by a mean 1.6 to 1.9 eV a molecule (47% to 57% of the mean size). Their spread doesn't show this error, and how it's shared among the steps is unknown.", "That check is of clean faces. Among spectators only two values were checked, water's binding among O on Ru and CO's barrier to burning among O on Rh (with 0.44 of a layer, against the measured 0.5), and the mean absolute error was 0.18 eV (20% of the mean size) in rev-vdW-DF2, 0.33 (37%) in r²SCAN+rVV10, 0.18 (21%) in optB88-vdW and 0.27 (30%) in RPBE. These are too few for a pass.", "A lower arrangement may exist. A fragment that is no step's reactant has seldom had such a start.", "Of 161 random states and tops on covered faces, a search twice as long from another seed found one lower by over 0.1 eV for 29 (18%), by 1.12 eV at most, and only a higher one for 25. It found one for 1 of the 2 that had none.", "In 14 random cases with no spin in the narrower cells, VASP's r²SCAN+rVV10 gave the saddles' heights over their two ends within 0.008 eV of this program's on average (1.0% of their mean size), and 0.04 eV at worst."], "search": "The learned potential PET-MAD relaxed 56 starts, and then 32 changes to the lowest. The starts brought the free molecule down onto the layer or into a hole in it, or took its poses from the clean face, so a lower form may lie behind a barrier. Another learned potential relaxed the lowest again. DFT relaxed 4 of the proposed structures.", "reaction": "Al(N(CH3)2)3(g) → Al(N(CH3)2)3*", "its_energy_eV": {"covered": {"rev-vdW-DF2": -2.64, "r²SCAN+rVV10": -2.83, "optB88-vdW": -2.85, "RPBE": 0.15, "range": "3.00 eV, 142% of their mean size (0.21 eV without RPBE)", "signs": "differ, but only by RPBE's"}, "clean": {"rev-vdW-DF2": -2.96, "r²SCAN+rVV10": -3.12, "optB88-vdW": -3.05, "RPBE": -1.15}}, "rise_from_the_clean_face_eV": {"rev-vdW-DF2": 0.32, "r²SCAN+rVV10": 0.29, "optB88-vdW": 0.2, "RPBE": 1.3, "range": "1.10 eV, 209% of their mean size (0.12 eV without RPBE)", "signs": "agree"}, "entrance": "PET-MAD pressed the molecule through the layer onto the slab and lifted it off in several ways, and DFT relaxed only the highest point of the lowest one or two, with the height of its centre held and springs that keep its bonds from stretching far, which can raise it. A point whose layer then moved by over 0.8 Å is passed over, so the easiest way in may be lower. It lay 6.4 Å from the slab, and at -0.20 eV against the free molecule in rev-vdW-DF2. So no clear barrier over the gas was seen, but the potential may hide one further in. The layer moved by up to 0.4 Å in that relaxation, so a point further in may lie higher.", "in_rev-vdW-DF2": {"bonded": "Al to 4 Al and 1 Ru; N to 1 Al (×2)", "bonded_on_the_clean_face": "Al to 4 Al and 1 Ru; N to 1 Al (×2)", "bonds_to_the_slab_Å": {"Al1–Ru(s)": [2.62], "Al1–Al(s)": [2.68, 2.71, 3.06, 3.12], "N6–Al(s)": [2.03], "N15–Al(s)": [2.03]}, "own_bonds_Å": {"Al1–N6": 2.0, "C2–N6": 1.47, "N6–C7": 1.47, "Al1–N15": 2.02, "C11–N15": 1.47, "N15–C16": 1.47, "Al1–N24": 1.85, "C20–N24": 1.44, "N24–C25": 1.45}, "bader_charge_e": -0.53, "bader_charges_e": {"Al1": 2.19, "C2": 0.3, "N6": -1.47, "C7": 0.31, "C11": 0.32, "N15": -1.47, "C16": 0.3, "C20": 0.35, "N24": -1.36, "C25": 0.35}, "work_function_eV": {"the_layer_alone": 2.26, "with_it": 2.34}, "to_the_nearest_spectators_Å": ["H8–H(l) 2.04", "H17–H(l) 2.16", "H10–H(l) 2.40"], "structure_Å": "Al1 0.00 0.00 1.69; C2 -2.83 -0.75 2.68; H3 -2.60 -0.88 3.75; H4 -3.89 -0.44 2.59; H5 -2.74 -1.72 2.18; N6 -1.96 0.24 2.04; C7 -2.28 1.55 2.63; H8 -1.66 2.33 2.19; H9 -2.13 1.54 3.73; H10 -3.34 1.80 2.44; C11 -0.49 -2.93 2.75; H12 -0.68 -2.64 3.80; H13 0.01 -3.92 2.75; H14 -1.46 -3.06 2.23; N15 0.35 -1.95 2.05; C16 1.68 -2.06 2.66; H17 2.08 -3.08 2.52; H18 2.40 -1.36 2.20; H19 1.64 -1.85 3.75; C20 2.05 1.69 3.07; H21 1.94 2.66 3.61; H22 2.88 1.15 3.57; H23 2.38 1.93 2.04; N24 0.82 0.94 3.06; C25 0.39 0.68 4.42; H26 -0.51 0.04 4.44; H27 1.17 0.16 5.01; H28 0.14 1.61 4.97; Ru(s) 0.24 0.18 -0.92; Al(s) 0.32 -2.11 0.03; Al(s) 0.27 2.43 -0.15; Al(s) 2.51 0.20 -0.16; Al(s) -2.08 0.24 0.01; H(l) -0.18 3.74 2.18; H(l) 4.02 -3.08 3.46; H(l) -4.32 3.98 2.20"}, "run_times": ["a search for a fragment's layers with the learned potential PET-MAD (246 atoms): 6,100 s on 16 vCPUs (AMD EPYC).", "anneals by molecular dynamics, and relaxations with a learned potential, and not DFT (171 atoms): 100 s on one shared H100.", "relaxations with a learned potential, and not DFT, 2 runs (171 to 199 atoms): 1 to 2 s each on one shared H100.", "rev-vdW-DF2 relaxation of a slab in our DFT code, 8 runs (171 to 199 atoms): 250 to 1,260 s each on 16 vCPUs (AMD EPYC, Intel Xeon).", "rev-vdW-DF2 single point on a slab in our DFT code, with a search for lower electronic states, 4 runs (171 to 199 atoms): 83 to 1,103 s each on 16 vCPUs (AMD EPYC, Intel Xeon).", "a search for a fragment's poses with the learned potential PET-MAD (154 atoms): 1,726 s on 16 vCPUs (AMD EPYC).", "a search for a fragment's poses among spectators with the learned potential PET-MAD (199 atoms): 3,465 s on 16 vCPUs (Intel Xeon).", "r²SCAN+rVV10 single point on a slab in our DFT code, with a search for lower electronic states, 4 runs (171 to 199 atoms): 305 to 377 s each on 16 vCPUs (AMD EPYC).", "optB88-vdW single point on a slab in our DFT code, with a search for lower electronic states, 4 runs (171 to 199 atoms): 125 to 164 s each on 16 vCPUs (AMD EPYC, Intel Xeon).", "RPBE single point on a slab in our DFT code, with a search for lower electronic states, 4 runs (171 to 199 atoms): 92 to 321 s each on 16 vCPUs (AMD EPYC, Intel Xeon).", "rev-vdW-DF2 force constants of an adsorbate by finite differences in our DFT code, 5 runs (199 atoms): 882 to 3,523 s each on 16 vCPUs (AMD EPYC, Intel Xeon).", "rev-vdW-DF2 relaxation with a molecule's height held in our DFT code, with the learned potential PET-MAD choosing the steps, 2 runs (199 atoms): 520 to 594 s each on 16 vCPUs (Intel Xeon).", "a run of our DFT code that needed more memory, 2 runs (171 to 199 atoms): 223 to 613 s each on 16 vCPUs (AMD EPYC, Intel Xeon).", "rev-vdW-DF2 single point on a slab in our DFT code, with a search for lower electronic states, 2 runs (171 to 199 atoms): 214 to 221 s each on 32 vCPUs (AMD EPYC)."]}